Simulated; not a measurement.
{"formula": "NbPd6Ag", "space_group": "P4/mmm", "property": "orbital make-up of the electronic states", "method": {"name": "r²SCAN, with Löwdin's projections of the states", "program": "our DFT code", "known_error": "In our tests on 61 crystals, our DFT code and VASP agreed within 0.05 eV on a centre and 1 point on a share nine times in ten, but another choice of orbitals often changes a share by 10 to 60% of itself, and typically moves a centre by 0.1 eV, or by 0.3 for an early metal's d and 0.7 for a metal's p."}, "notes": ["Our DFT code projects the states on free atoms' orbitals, made orthogonal by Löwdin's method, and our own script averages over energy, so counts and shares are approximate.", "A shell's centre is the mean energy of the middle 80% of its filled states, over all its element's atoms, and its marks are the means around their 10% and 90% points. Its count includes its share of the bonds, so a formally empty shell has one too.", "Energies are from the Fermi level, and states are counted down to −12 eV, or −17 for Nb 4d. A shell may have gaps between its marks, so its centre is a mean and needn't be a level. Weight in a distant band can pull a mark far out, and the centre too.", "Densities of states are of both spins, and are converged to about 5%, except beside narrow peaks and in dips. Those at the Fermi level are averaged over about 0.1 eV, so beside a steep edge they take in its tail.", "The rest of the states lies in shells that aren't named, such as most elements' outer s, or in no orbital, as between the atoms. Most metals' empty p shells aren't projected on, so their neighbours' counts and shares take in part of that weight."], "structure": {"cell": {"a": 3.95, "c": 7.887}, "sites": [["Nb", "1a", 0, 0, 0], ["Pd", "1c", 0.5, 0.5, 0], ["Pd", "1d", 0.5, 0.5, 0.5], ["Pd", "4i", 0, 0.5, 0.24], ["Ag", "1b", 0, 0, 0.5]], "relaxed_in": "r²SCAN", "starting_structure": "a calculated one from the Alexandria database"}, "values": {"filled_shells": {"Nb 4d": {"electrons_per_atom": 3.9, "centre_eV": -3.22, "lower_mark_eV": -5.2, "upper_mark_eV": -0.7}, "Pd 4d": {"electrons_per_atom": 9.3, "centre_eV": -2.76, "lower_mark_eV": -4.9, "upper_mark_eV": -0.8}, "Ag 4d": {"electrons_per_atom": 9.8, "centre_eV": -4.17, "lower_mark_eV": -5.2, "upper_mark_eV": -2.0}}, "states_at_the_fermi_level_per_eV_per_atom": 0.62, "mean_states_per_eV_per_atom_in_ranges_from_the_fermi_level": {"−1.5 to 0 eV": 1.25, "−0.3 to 0 eV": 0.89, "0 to 0.3 eV": 0.36, "0 to 1.5 eV": 0.5}, "shares_at_the_fermi_level_percent": {"Pd 4d": 66, "Nb 4d": 15, "Ag 4d": 3, "the rest": 16}, "states_at_the_fermi_level_per_eV_per_atom_of_its_element": {"Nb 4d": 0.72, "Pd 4d": 0.55, "Ag 4d": 0.14}}, "ground_state": {"method": "r²SCAN", "program": "our DFT code", "energy_above_hull_meV_per_atom": 0, "magnetic_order": "none"}, "notes_on_the_results": {"notes": ["Within 1.5 eV of the Fermi level the density of states, per eV and atom and averaged over about 0.1 eV, is highest (1.78) at −1.40 eV. Within 1.5 eV of the Fermi level it is lowest (0.19) at +0.60 eV."]}, "run_times": {"this_property": ["Our DFT code, r²SCAN single point with density of states (8 atoms, 405 k-points, 2,601-point k-mesh for the density of states): 14 s on 16 vCPUs (AMD EPYC)."]}}